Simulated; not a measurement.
{"material": "amorphous Y₀.₉Al₀.₁O₁.₅ on GaN", "family": "amorphous insulators on GaN and silicon carbide", "design": {"channel": "GaN", "host": "Y", "guest": "Al", "share": 0.1, "nitrogen": 0}, "what": "one periodic stack of partly crystallised Y₀.₉Al₀.₁O₁.₅ and GaN(0001), with two interfaces", "formula": "Al4Ga120Y38H18N120O72", "method": "Quenched from the melt with the learned potential PET-MAD, and partly relaxed in r²SCAN with the channel's inner planes held. The barriers use this stack's line-up, HSE06 edges for the channel, and dielectric-dependent PBE0 edges for the vibrating glass. The channel is two mirrored halves, whose backs are capped with hydrogen and face each other across a gap.", "check_against_measurements": {"summary": "Barriers for holes were compared with 18 photoemission values from three groups, mostly of simple oxides on GaN. A change of insulator within one group's values was 0.63 eV off, against 1.03 eV for predicting no change, but among the metal oxides alone it was hardly better than predicting no change. Barriers for electrons failed the same check (1.6 eV off, no better than no change), and oxynitrides, the interface's own dipole and the other properties are unchecked.", "properties": {"barrier for holes": {"bar": "missed, with an error in a change of 0.63 eV, where 0.5 was allowed and predicting no change gives 1.03", "least_change_taken_as_resolved": "0.65 eV"}}, "failed": {"barrier for electrons": "an error in a change of 1.63 eV, against a bar of 0.50 and 1.60 for predicting no change"}}, "known_limit": "Against 12 measured cases on GaN and SiC, ten of this method's conduction edges were within about 0.8 eV, as often high as low. MgO's was about 3 eV too low, and that of an oxide of Al and Ti 1.5 eV too high. So a change in the barrier for electrons between insulators was no better than predicting none.", "caveats": ["By our own rule, a cell is partly crystallised if its cations' strongest Bragg peak is over half a perfect crystal's. Glassy ones have 0.15 to 0.4 of it, and some lie between.", "The hybrid's gaps of these glasses can miss those of real films by about 2 eV either way. Silica's is 9.9 eV against a measured 8.9 (Afanas'ev and Stesmans, 2000), and MgO's barriers on GaN are 2.3 eV for holes and 0.1 for electrons, against a measured 1.2 and 2.8 (Supardan and colleagues, 2019)."], "quench_ps": 13.8, "partly_crystallised": true, "strongest_bragg_peak_of_the_cations": 0.584, "barriers_ev": {"electrons": 0.882, "holes": 1.808}, "r2scan_gap_at_one_k_point_ev": 2.331, "largest_force_left_ev_angstrom": 0.058, "structure_from_learned_potential": {"lattice_angstrom": [[9.567, 5.524, 0.0], [-9.567, 5.524, 0.0], [0.0, 0.0, 45.294]], "sites_fractional": [["Ga", 0.0008, 0.5007, 0.6188], ["Ga", 0.1677, 0.836, 0.6224], ["Ga", 0.0008, 0.0011, 0.6191], ["Ga", 0.1679, 0.3357, 0.6201], ["Ga", 0.3337, 0.6683, 0.6199], ["Ga", 0.3325, 0.1668, 0.6187], ["Ga", 0.5015, 0.5023, 0.6184], ["Ga", 0.6666, 0.8335, 0.6216], ["Ga", 0.499, 0.0009, 0.6201], ["Ga", 0.6682, 0.334, 0.6186], ["Ga", 0.8336, 0.6691, 0.6192], ["Ga", 0.8324, 0.1663, 0.6181], ["N", 0.1677, 0.6701, 0.6062], ["N", 0.3324, 0.9994, 0.6055], ["N", 0.1662, 0.169, 0.6052], ["N", 0.333, 0.5016, 0.6054], ["N", 0.5011, 0.8343, 0.6062], ["N", 0.5009, 0.3341, 0.605], ["N", 0.6678, 0.6694, 0.6051], ["N", 0.8321, 0.9981, 0.6055], ["N", 0.6654, 0.1662, 0.6049], ["N", 0.8343, 0.5019, 0.6051], ["N", 0.0028, 0.8349, 0.6058], ["N", 0.0004, 0.3339, 0.605], ["Ga", 0.1671, 0.6679, 0.5628], ["Ga", 0.3329, 0.9993, 0.5626], ["Ga", 0.1665, 0.1671, 0.5622], ["Ga", 0.333, 0.5002, 0.5623], ["Ga", 0.5006, 0.8335, 0.5628], ["Ga", 0.5001, 0.3333, 0.5621], ["Ga", 0.6671, 0.6676, 0.5623], ["Ga", 0.8328, 0.999, 0.5624], ["Ga", 0.6661, 0.1663, 0.5621], ["Ga", 0.8335, 0.5004, 0.5621], ["Ga", 0.0011, 0.8336, 0.5626], ["Ga", 0.0003, 0.3335, 0.5621], ["N", 0.0, 0.5, 0.548], ["N", 0.1667, 0.8333, 0.548], ["N", 0.0, 0.0, 0.548], ["N", 0.1667, 0.3333, 0.548], ["N", 0.3333, 0.6667, 0.548], ["N", 0.3333, 0.1667, 0.548], ["N", 0.5, 0.5, 0.548], ["N", 0.6667, 0.8333, 0.548], ["N", 0.5, 0.0, 0.548], ["N", 0.6667, 0.3333, 0.548], ["N", 0.8333, 0.6667, 0.548], ["N", 0.8333, 0.1667, 0.548], ["Ga", 0.0, 0.5, 0.5048], ["Ga", 0.1667, 0.8333, 0.5048], ["Ga", 0.0, 0.0, 0.5048], ["Ga", 0.1667, 0.3333, 0.5048], ["Ga", 0.3333, 0.6667, 0.5048], ["Ga", 0.3333, 0.1667, 0.5048], ["Ga", 0.5, 0.5, 0.5048], ["Ga", 0.6667, 0.8333, 0.5048], ["Ga", 0.5, 0.0, 0.5048], ["Ga", 0.6667, 0.3333, 0.5048], ["Ga", 0.8333, 0.6667, 0.5048], ["Ga", 0.8333, 0.1667, 0.5048], ["N", 0.1667, 0.6667, 0.4906], ["N", 0.3333, 1.0, 0.4906], ["N", 0.1667, 0.1667, 0.4906], ["N", 0.3333, 0.5, 0.4906], ["N", 0.5, 0.8333, 0.4906], ["N", 0.5, 0.3333, 0.4906], ["N", 0.6667, 0.6667, 0.4906], ["N", 0.8333, 1.0, 0.4906], ["N", 0.6667, 0.1667, 0.4906], ["N", 0.8333, 0.5, 0.4906], ["N", 0.0, 0.8333, 0.4906], ["N", 1.0, 0.3333, 0.4906], ["Ga", 0.1667, 0.6667, 0.4474], ["Ga", 0.3333, 1.0, 0.4474], ["Ga", 0.1667, 0.1667, 0.4474], ["Ga", 0.3333, 0.5, 0.4474], ["Ga", 0.5, 0.8333, 0.4474], ["Ga", 0.5, 0.3333, 0.4474], ["Ga", 0.6667, 0.6667, 0.4474], ["Ga", 0.8333, 1.0, 0.4474], ["Ga", 0.6667, 0.1667, 0.4474], ["Ga", 0.8333, 0.5, 0.4474], ["Ga", 0.0, 0.8333, 0.4474], ["Ga", 1.0, 0.3333, 0.4474], ["N", 0.0, 0.5, 0.4333], ["N", 0.1667, 0.8333, 0.4333], ["N", 0.0, 0.0, 0.4333], ["N", 0.1667, 0.3333, 0.4333], ["N", 0.3333, 0.6667, 0.4333], ["N", 0.3333, 0.1667, 0.4333], ["N", 0.5, 0.5, 0.4333], ["N", 0.6667, 0.8333, 0.4333], ["N", 0.5, 0.0, 0.4333], ["N", 0.6667, 0.3333, 0.4333], ["N", 0.8333, 0.6667, 0.4333], ["N", 0.8333, 0.1667, 0.4333], ["Ga", 0.0, 0.5, 0.3901], ["Ga", 0.1667, 0.8333, 0.3901], ["Ga", 0.0, 0.0, 0.3901], ["Ga", 0.1667, 0.3333, 0.3901], ["Ga", 0.3333, 0.6667, 0.3901], ["Ga", 0.3333, 0.1667, 0.3901], ["Ga", 0.5, 0.5, 0.3901], ["Ga", 0.6667, 0.8333, 0.3901], ["Ga", 0.5, 0.0, 0.3901], ["Ga", 0.6667, 0.3333, 0.3901], ["Ga", 0.8333, 0.6667, 0.3901], ["Ga", 0.8333, 0.1667, 0.3901], ["N", 0.1667, 0.6667, 0.376], ["N", 0.3333, 1.0, 0.376], ["N", 0.1667, 0.1667, 0.376], ["N", 0.3333, 0.5, 0.376], ["N", 0.5, 0.8333, 0.376], ["N", 0.5, 0.3333, 0.376], ["N", 0.6667, 0.6667, 0.376], ["N", 0.8333, 1.0, 0.376], ["N", 0.6667, 0.1667, 0.376], ["N", 0.8333, 0.5, 0.376], ["N", 0.0, 0.8333, 0.376], ["N", 1.0, 0.3333, 0.376], ["H", 0.3333, 1.0, 0.3534], ["H", 0.1667, 0.1667, 0.3534], ["H", 0.3333, 0.5, 0.3534], ["H", 0.5, 0.8333, 0.3534], ["H", 0.6667, 0.6667, 0.3534], ["H", 0.6667, 0.1667, 0.3534], ["H", 0.8333, 0.5, 0.3534], ["H", 0.0, 0.8333, 0.3534], ["H", 1.0, 0.3333, 0.3534], ["Ga", 0.0054, 0.4968, 0.9999], ["Ga", 0.1541, 0.8218, 0.0003], ["Ga", 0.006, 0.001, 0.0001], ["Ga", 0.1728, 0.3329, 0.998], ["Ga", 0.3312, 0.6682, 0.0009], ["Ga", 0.3405, 0.1673, 0.999], ["Ga", 0.4989, 0.497, 0.002], ["Ga", 0.6671, 0.8342, 0.0026], ["Ga", 0.4938, 0.994, 0.999], ["Ga", 0.6736, 0.3329, 0.9989], ["Ga", 0.8307, 0.6661, 0.0006], ["Ga", 0.8379, 0.1642, 0.9992], ["N", 0.1647, 0.6631, 0.0157], ["N", 0.327, 0.9937, 0.013], ["N", 0.1737, 0.1687, 0.0136], ["N", 0.3334, 0.5001, 0.014], ["N", 0.4999, 0.8336, 0.0147], ["N", 0.5065, 0.3334, 0.0141], ["N", 0.6645, 0.6646, 0.0153], ["N", 0.8373, 0.0, 0.0143], ["N", 0.6669, 0.1619, 0.0126], ["N", 0.8373, 0.5006, 0.0134], ["N", 0.9948, 0.8315, 0.0149], ["N", 0.0038, 0.3286, 0.0136], ["Ga", 0.1662, 0.6661, 0.0578], ["Ga", 0.3323, 0.9991, 0.0566], ["Ga", 0.168, 0.1675, 0.0568], ["Ga", 0.3326, 0.4998, 0.0572], ["Ga", 0.4996, 0.8336, 0.0576], ["Ga", 0.501, 0.3329, 0.0572], ["Ga", 0.6667, 0.6663, 0.0579], ["Ga", 0.8346, 0.0008, 0.0574], ["Ga", 0.6668, 0.1658, 0.0565], ["Ga", 0.8341, 0.5001, 0.0568], ["Ga", 0.9994, 0.8333, 0.0576], ["Ga", 0.0009, 0.3326, 0.0568], ["N", 0.0, 0.5, 0.0715], ["N", 0.1667, 0.8333, 0.0715], ["N", 0.0, 0.0, 0.0715], ["N", 0.1667, 0.3333, 0.0715], ["N", 0.3333, 0.6667, 0.0715], ["N", 0.3333, 0.1667, 0.0715], ["N", 0.5, 0.5, 0.0715], ["N", 0.6667, 0.8333, 0.0715], ["N", 0.5, 0.0, 0.0715], ["N", 0.6667, 0.3333, 0.0715], ["N", 0.8333, 0.6667, 0.0715], ["N", 0.8333, 0.1667, 0.0715], ["Ga", 0.0, 0.5, 0.1147], ["Ga", 0.1667, 0.8333, 0.1147], ["Ga", 0.0, 0.0, 0.1147], ["Ga", 0.1667, 0.3333, 0.1147], ["Ga", 0.3333, 0.6667, 0.1147], ["Ga", 0.3333, 0.1667, 0.1147], ["Ga", 0.5, 0.5, 0.1147], ["Ga", 0.6667, 0.8333, 0.1147], ["Ga", 0.5, 0.0, 0.1147], ["Ga", 0.6667, 0.3333, 0.1147], ["Ga", 0.8333, 0.6667, 0.1147], ["Ga", 0.8333, 0.1667, 0.1147], ["N", 0.1667, 0.6667, 0.1288], ["N", 0.3333, 1.0, 0.1288], ["N", 0.1667, 0.1667, 0.1288], ["N", 0.3333, 0.5, 0.1288], ["N", 0.5, 0.8333, 0.1288], ["N", 0.5, 0.3333, 0.1288], ["N", 0.6667, 0.6667, 0.1288], ["N", 0.8333, 1.0, 0.1288], ["N", 0.6667, 0.1667, 0.1288], ["N", 0.8333, 0.5, 0.1288], ["N", 0.0, 0.8333, 0.1288], ["N", 1.0, 0.3333, 0.1288], ["Ga", 0.1667, 0.6667, 0.172], ["Ga", 0.3333, 1.0, 0.172], ["Ga", 0.1667, 0.1667, 0.172], ["Ga", 0.3333, 0.5, 0.172], ["Ga", 0.5, 0.8333, 0.172], ["Ga", 0.5, 0.3333, 0.172], ["Ga", 0.6667, 0.6667, 0.172], ["Ga", 0.8333, 1.0, 0.172], ["Ga", 0.6667, 0.1667, 0.172], ["Ga", 0.8333, 0.5, 0.172], ["Ga", 0.0, 0.8333, 0.172], ["Ga", 1.0, 0.3333, 0.172], ["N", 0.0, 0.5, 0.1862], ["N", 0.1667, 0.8333, 0.1862], ["N", 0.0, 0.0, 0.1862], ["N", 0.1667, 0.3333, 0.1862], ["N", 0.3333, 0.6667, 0.1862], ["N", 0.3333, 0.1667, 0.1862], ["N", 0.5, 0.5, 0.1862], ["N", 0.6667, 0.8333, 0.1862], ["N", 0.5, 0.0, 0.1862], ["N", 0.6667, 0.3333, 0.1862], ["N", 0.8333, 0.6667, 0.1862], ["N", 0.8333, 0.1667, 0.1862], ["Ga", 0.0, 0.5, 0.2294], ["Ga", 0.1667, 0.8333, 0.2294], ["Ga", 0.0, 0.0, 0.2294], ["Ga", 0.1667, 0.3333, 0.2294], ["Ga", 0.3333, 0.6667, 0.2294], ["Ga", 0.3333, 0.1667, 0.2294], ["Ga", 0.5, 0.5, 0.2294], ["Ga", 0.6667, 0.8333, 0.2294], ["Ga", 0.5, 0.0, 0.2294], ["Ga", 0.6667, 0.3333, 0.2294], ["Ga", 0.8333, 0.6667, 0.2294], ["Ga", 0.8333, 0.1667, 0.2294], ["N", 0.1667, 0.6667, 0.2435], ["N", 0.3333, 1.0, 0.2435], ["N", 0.1667, 0.1667, 0.2435], ["N", 0.3333, 0.5, 0.2435], ["N", 0.5, 0.8333, 0.2435], ["N", 0.5, 0.3333, 0.2435], ["N", 0.6667, 0.6667, 0.2435], ["N", 0.8333, 1.0, 0.2435], ["N", 0.6667, 0.1667, 0.2435], ["N", 0.8333, 0.5, 0.2435], ["N", 0.0, 0.8333, 0.2435], ["N", 1.0, 0.3333, 0.2435], ["H", 0.3333, 1.0, 0.266], ["H", 0.1667, 0.1667, 0.266], ["H", 0.3333, 0.5, 0.266], ["H", 0.5, 0.8333, 0.266], ["H", 0.6667, 0.6667, 0.266], ["H", 0.6667, 0.1667, 0.266], ["H", 0.8333, 0.5, 0.266], ["H", 0.0, 0.8333, 0.266], ["H", 1.0, 0.3333, 0.266], ["O", 0.0821, 0.7023, 0.902], ["Y", 0.5284, 0.8378, 0.8755], ["Y", 0.3449, 0.846, 0.6911], ["O", 0.2041, 0.4426, 0.8966], ["Y", 0.6142, 0.4448, 0.8102], ["O", 0.9678, 0.4825, 0.8342], ["O", 0.7925, 0.6508, 0.9593], ["O", 0.6442, 0.14, 0.7711], ["O", 0.4897, 0.4829, 0.7181], ["O", 0.0165, 0.1392, 0.9044], ["O", 0.7106, 0.0112, 0.9001], ["O", 0.991, 0.8024, 0.7907], ["O", 0.8608, 0.6789, 0.7203], ["O", 0.8137, 0.616, 0.8372], ["O", 0.3289, 0.1695, 0.6591], ["O", 0.3498, 0.1873, 0.7189], ["Y", 0.0198, 0.3237, 0.9297], ["O", 0.4987, 0.5222, 0.8394], ["Y", 0.1455, 0.5832, 0.8734], ["O", 0.3422, 0.6437, 0.8397], ["Y", 0.2873, 0.3648, 0.859], ["O", 0.331, 0.6678, 0.6615], ["O", 0.8233, 0.5195, 0.7816], ["Y", 0.6572, 0.1291, 0.9348], ["Y", 0.4376, 0.099, 0.7503], ["Y", 0.0423, 0.7327, 0.7486], ["O", 0.374, 0.1945, 0.9589], ["Y", 0.329, 0.3338, 0.7505], ["Y", 0.8492, 0.9628, 0.9314], ["O", 0.6764, 0.8255, 0.9618], ["O", 0.6613, 0.769, 0.7246], ["Al", 0.4576, 0.6251, 0.8092], ["O", 0.5944, 0.2707, 0.8373], ["O", 0.6235, 0.6449, 0.7897], ["Y", 0.5485, 0.3604, 0.9305], ["O", 0.1441, 0.3442, 0.7269], ["Y", 0.0566, 0.8559, 0.8762], ["O", 0.3756, 0.3026, 0.8983], ["Y", 0.4942, 0.3344, 0.6843], ["O", 0.159, 0.3416, 0.6611], ["Y", 0.6682, 0.5792, 0.7465], ["O", 0.5973, 0.2226, 0.8998], ["O", 0.3193, 0.6816, 0.9611], ["Y", 0.6948, 0.6546, 0.8739], ["Y", 0.9782, 0.1406, 0.7555], ["O", 0.4534, 0.9602, 0.8513], ["Y", 0.1822, 0.0216, 0.6907], ["O", 0.3225, 0.6583, 0.7198], ["Y", 0.815, 0.3421, 0.7531], ["O", 0.8276, 0.1593, 0.6587], ["O", 0.6743, 0.3345, 0.6599], ["Y", 0.3036, 0.7983, 0.8142], ["O", 0.5064, 0.5123, 0.9599], ["O", 0.9817, 0.3293, 0.7821], ["O", 0.1966, 0.3422, 0.9565], ["O", 0.9917, 0.9646, 0.8403], ["Al", 0.9675, 0.3291, 0.8213], ["O", 0.8392, 0.175, 0.722], ["O", 0.3436, 0.7275, 0.9017], ["O", 0.8708, 0.826, 0.8985], ["Y", 0.1829, 0.5242, 0.759], ["Y", 0.413, 0.135, 0.8712], ["O", 0.807, 0.9758, 0.78], ["Y", 0.2763, 0.8332, 0.9338], ["O", 0.0743, 0.2855, 0.8416], ["O", 0.6836, 0.3446, 0.7164], ["O", 0.1802, 0.8509, 0.6637], ["O", 0.124, 0.6545, 0.7852], ["Y", 0.9217, 0.5798, 0.9345], ["O", 0.2262, 0.8982, 0.7263], ["Y", 0.4958, 0.6504, 0.6892], ["O", 0.1012, 0.7708, 0.9617], ["Y", 0.8143, 0.824, 0.8091], ["O", 0.0261, 0.0126, 0.9598], ["O", 0.1646, 0.1514, 0.774], ["O", 0.0037, 0.4711, 0.9599], ["O", 0.4998, 0.5018, 0.6588], ["Y", 0.1705, 0.0272, 0.808], ["Al", 0.6514, 0.6689, 0.9474], ["Y", 0.8974, 0.0762, 0.8626], ["O", 0.1159, 0.7604, 0.8395], ["O", 0.7309, 0.5091, 0.9007], ["Y", 0.1556, 0.5018, 0.6887], ["O", 0.8444, 0.1499, 0.9573], ["Y", 0.8528, 0.5196, 0.6862], ["O", 0.6925, 0.3292, 0.958], ["Y", 0.6171, 0.9051, 0.7533], ["O", 0.5194, 0.9892, 0.7215], ["O", 0.0014, 0.0044, 0.6603], ["Y", 0.6028, 0.097, 0.8168], ["Y", 0.7764, 0.3812, 0.8688], ["O", 0.9371, 0.4171, 0.8993], ["O", 0.3574, 0.0047, 0.7944], ["O", 0.5748, 0.666, 0.9119], ["Y", 0.6718, 0.1525, 0.6879], ["O", 0.836, 0.6724, 0.66], ["O", 0.3348, 0.4956, 0.7838], ["Y", 0.3541, 0.5573, 0.9311], ["O", 0.0091, 0.5258, 0.7254], ["O", 0.4766, 0.9849, 0.9579], ["Al", 0.9668, 0.6333, 0.8127], ["O", 0.4992, 0.0014, 0.6609], ["Y", 0.9915, 0.1745, 0.6858], ["Y", 0.2015, 0.1484, 0.9304], ["O", 0.5165, 0.3402, 0.7697], ["O", 0.6974, 0.84, 0.8486], ["O", 0.6645, 0.8192, 0.6626], ["O", 0.485, 0.7964, 0.7921], ["O", 0.2423, 0.9968, 0.9027], ["O", 0.2887, 0.1789, 0.8417], ["Y", 0.8352, 0.8294, 0.6895], ["O", 0.8064, 0.1961, 0.8382], ["O", 0.9971, 0.0178, 0.7168], ["O", 0.0024, 0.5013, 0.6598]]}, "structure_after_r2scan": {"lattice_angstrom": [[9.567, 5.524, 0.0], [-9.567, 5.524, 0.0], [0.0, 0.0, 45.294]], "sites_fractional": [["Ga", 0.9993, 0.5003, 0.6188], ["Ga", 0.1663, 0.8359, 0.6221], ["Ga", 0.9992, 0.0009, 0.6191], ["Ga", 0.1663, 0.3353, 0.62], ["Ga", 0.3322, 0.6681, 0.6197], ["Ga", 0.331, 0.1664, 0.6187], ["Ga", 0.4995, 0.5022, 0.6183], ["Ga", 0.6653, 0.8331, 0.6212], ["Ga", 0.4977, 0.0005, 0.6199], ["Ga", 0.6666, 0.3337, 0.6186], ["Ga", 0.8317, 0.6685, 0.6192], ["Ga", 0.8313, 0.1664, 0.6181], ["N", 0.1662, 0.6698, 0.6062], ["N", 0.3313, 0.9994, 0.6055], ["N", 0.1649, 0.1688, 0.6053], ["N", 0.3312, 0.5015, 0.6054], ["N", 0.4998, 0.8341, 0.6061], ["N", 0.4995, 0.3341, 0.6052], ["N", 0.6663, 0.669, 0.605], ["N", 0.8311, 0.9984, 0.6055], ["N", 0.6644, 0.1663, 0.605], ["N", 0.833, 0.5016, 0.6053], ["N", 0.0011, 0.8347, 0.6059], ["N", 0.9992, 0.3339, 0.6051], ["Ga", 0.1669, 0.6679, 0.5627], ["Ga", 0.3328, 0.9994, 0.5625], ["Ga", 0.1664, 0.1672, 0.5623], ["Ga", 0.3327, 0.5002, 0.5623], ["Ga", 0.5004, 0.8335, 0.5628], ["Ga", 0.5, 0.3334, 0.5621], ["Ga", 0.6669, 0.6675, 0.5623], ["Ga", 0.8327, 0.9991, 0.5624], ["Ga", 0.666, 0.1663, 0.5621], ["Ga", 0.8334, 0.5004, 0.5622], ["Ga", 0.0008, 0.8336, 0.5627], ["Ga", 0.0003, 0.3335, 0.5622], ["N", 0.0, 0.5, 0.548], ["N", 0.1667, 0.8333, 0.548], ["N", 0.0, 0.0, 0.548], ["N", 0.1667, 0.3333, 0.548], ["N", 0.3333, 0.6667, 0.548], ["N", 0.3333, 0.1667, 0.548], ["N", 0.5, 0.5, 0.548], ["N", 0.6667, 0.8333, 0.548], ["N", 0.5, 0.0, 0.548], ["N", 0.6667, 0.3333, 0.548], ["N", 0.8333, 0.6667, 0.548], ["N", 0.8333, 0.1667, 0.548], ["Ga", 0.0, 0.5, 0.5048], ["Ga", 0.1667, 0.8333, 0.5048], ["Ga", 0.0, 0.0, 0.5048], ["Ga", 0.1667, 0.3333, 0.5048], ["Ga", 0.3333, 0.6667, 0.5048], ["Ga", 0.3333, 0.1667, 0.5048], ["Ga", 0.5, 0.5, 0.5048], ["Ga", 0.6667, 0.8333, 0.5048], ["Ga", 0.5, 0.0, 0.5048], ["Ga", 0.6667, 0.3333, 0.5048], ["Ga", 0.8333, 0.6667, 0.5048], ["Ga", 0.8333, 0.1667, 0.5048], ["N", 0.1667, 0.6667, 0.4906], ["N", 0.3333, 1.0, 0.4906], ["N", 0.1667, 0.1667, 0.4906], ["N", 0.3333, 0.5, 0.4906], ["N", 0.5, 0.8333, 0.4906], ["N", 0.5, 0.3333, 0.4906], ["N", 0.6667, 0.6667, 0.4906], ["N", 0.8333, 1.0, 0.4906], ["N", 0.6667, 0.1667, 0.4906], ["N", 0.8333, 0.5, 0.4906], ["N", 0.0, 0.8333, 0.4906], ["N", 1.0, 0.3333, 0.4906], ["Ga", 0.1667, 0.6667, 0.4474], ["Ga", 0.3333, 1.0, 0.4474], ["Ga", 0.1667, 0.1667, 0.4474], ["Ga", 0.3333, 0.5, 0.4474], ["Ga", 0.5, 0.8333, 0.4474], ["Ga", 0.5, 0.3333, 0.4474], ["Ga", 0.6667, 0.6667, 0.4474], ["Ga", 0.8333, 1.0, 0.4474], ["Ga", 0.6667, 0.1667, 0.4474], ["Ga", 0.8333, 0.5, 0.4474], ["Ga", 0.0, 0.8333, 0.4474], ["Ga", 1.0, 0.3333, 0.4474], ["N", 0.0, 0.5, 0.4333], ["N", 0.1667, 0.8333, 0.4333], ["N", 0.0, 0.0, 0.4333], ["N", 0.1667, 0.3333, 0.4333], ["N", 0.3333, 0.6667, 0.4333], ["N", 0.3333, 0.1667, 0.4333], ["N", 0.5, 0.5, 0.4333], ["N", 0.6667, 0.8333, 0.4333], ["N", 0.5, 0.0, 0.4333], ["N", 0.6667, 0.3333, 0.4333], ["N", 0.8333, 0.6667, 0.4333], ["N", 0.8333, 0.1667, 0.4333], ["Ga", 0.0, 0.5, 0.3901], ["Ga", 0.1667, 0.8333, 0.3901], ["Ga", 0.0, 0.0, 0.3901], ["Ga", 0.1667, 0.3333, 0.3901], ["Ga", 0.3333, 0.6667, 0.3901], ["Ga", 0.3333, 0.1667, 0.3901], ["Ga", 0.5, 0.5, 0.3901], ["Ga", 0.6667, 0.8333, 0.3901], ["Ga", 0.5, 0.0, 0.3901], ["Ga", 0.6667, 0.3333, 0.3901], ["Ga", 0.8333, 0.6667, 0.3901], ["Ga", 0.8333, 0.1667, 0.3901], ["N", 0.1667, 0.6667, 0.376], ["N", 0.3333, 1.0, 0.376], ["N", 0.1667, 0.1667, 0.376], ["N", 0.3333, 0.5, 0.376], ["N", 0.5, 0.8333, 0.376], ["N", 0.5, 0.3333, 0.376], ["N", 0.6667, 0.6667, 0.376], ["N", 0.8333, 1.0, 0.376], ["N", 0.6667, 0.1667, 0.376], ["N", 0.8333, 0.5, 0.376], ["N", 0.0, 0.8333, 0.376], ["N", 1.0, 0.3333, 0.376], ["H", 0.3333, 1.0, 0.3534], ["H", 0.1667, 0.1667, 0.3534], ["H", 0.3333, 0.5, 0.3534], ["H", 0.5, 0.8333, 0.3534], ["H", 0.6667, 0.6667, 0.3534], ["H", 0.6667, 0.1667, 0.3534], ["H", 0.8333, 0.5, 0.3534], ["H", 0.0, 0.8333, 0.3534], ["H", 1.0, 0.3333, 0.3534], ["Ga", 0.0059, 0.4979, 0.9996], ["Ga", 0.1545, 0.8227, 0.0002], ["Ga", 0.0065, 0.0018, 0.9999], ["Ga", 0.1733, 0.334, 0.998], ["Ga", 0.3319, 0.6693, 0.0008], ["Ga", 0.341, 0.1683, 0.999], ["Ga", 0.4994, 0.498, 0.002], ["Ga", 0.6678, 0.835, 0.0025], ["Ga", 0.4942, 0.9948, 0.999], ["Ga", 0.6741, 0.3337, 0.9989], ["Ga", 0.831, 0.6669, 0.0005], ["Ga", 0.8381, 0.1647, 0.9991], ["N", 0.1652, 0.6639, 0.0155], ["N", 0.3276, 0.9946, 0.013], ["N", 0.1742, 0.1696, 0.0135], ["N", 0.334, 0.5011, 0.0139], ["N", 0.5008, 0.8345, 0.0146], ["N", 0.5072, 0.3344, 0.014], ["N", 0.6652, 0.6657, 0.0152], ["N", 0.838, 0.0008, 0.0142], ["N", 0.6675, 0.1626, 0.0126], ["N", 0.838, 0.5017, 0.0133], ["N", 0.9952, 0.8322, 0.0148], ["N", 0.0041, 0.3296, 0.0134], ["Ga", 0.1661, 0.6662, 0.0577], ["Ga", 0.3323, 0.9992, 0.0566], ["Ga", 0.168, 0.1677, 0.0567], ["Ga", 0.3326, 0.4999, 0.0572], ["Ga", 0.4997, 0.8337, 0.0575], ["Ga", 0.5011, 0.3331, 0.0572], ["Ga", 0.6668, 0.6665, 0.0579], ["Ga", 0.8347, 0.0008, 0.0573], ["Ga", 0.6668, 0.1658, 0.0565], ["Ga", 0.8342, 0.5003, 0.0568], ["Ga", 0.9994, 0.8334, 0.0575], ["Ga", 0.001, 0.3328, 0.0567], ["N", 0.0, 0.5, 0.0715], ["N", 0.1667, 0.8333, 0.0715], ["N", 0.0, 0.0, 0.0715], ["N", 0.1667, 0.3333, 0.0715], ["N", 0.3333, 0.6667, 0.0715], ["N", 0.3333, 0.1667, 0.0715], ["N", 0.5, 0.5, 0.0715], ["N", 0.6667, 0.8333, 0.0715], ["N", 0.5, 0.0, 0.0715], ["N", 0.6667, 0.3333, 0.0715], ["N", 0.8333, 0.6667, 0.0715], ["N", 0.8333, 0.1667, 0.0715], ["Ga", 0.0, 0.5, 0.1147], ["Ga", 0.1667, 0.8333, 0.1147], ["Ga", 0.0, 0.0, 0.1147], ["Ga", 0.1667, 0.3333, 0.1147], ["Ga", 0.3333, 0.6667, 0.1147], ["Ga", 0.3333, 0.1667, 0.1147], ["Ga", 0.5, 0.5, 0.1147], ["Ga", 0.6667, 0.8333, 0.1147], ["Ga", 0.5, 0.0, 0.1147], ["Ga", 0.6667, 0.3333, 0.1147], ["Ga", 0.8333, 0.6667, 0.1147], ["Ga", 0.8333, 0.1667, 0.1147], ["N", 0.1667, 0.6667, 0.1288], ["N", 0.3333, 1.0, 0.1288], ["N", 0.1667, 0.1667, 0.1288], ["N", 0.3333, 0.5, 0.1288], ["N", 0.5, 0.8333, 0.1288], ["N", 0.5, 0.3333, 0.1288], ["N", 0.6667, 0.6667, 0.1288], ["N", 0.8333, 1.0, 0.1288], ["N", 0.6667, 0.1667, 0.1288], ["N", 0.8333, 0.5, 0.1288], ["N", 0.0, 0.8333, 0.1288], ["N", 1.0, 0.3333, 0.1288], ["Ga", 0.1667, 0.6667, 0.172], ["Ga", 0.3333, 1.0, 0.172], ["Ga", 0.1667, 0.1667, 0.172], ["Ga", 0.3333, 0.5, 0.172], ["Ga", 0.5, 0.8333, 0.172], ["Ga", 0.5, 0.3333, 0.172], ["Ga", 0.6667, 0.6667, 0.172], ["Ga", 0.8333, 1.0, 0.172], ["Ga", 0.6667, 0.1667, 0.172], ["Ga", 0.8333, 0.5, 0.172], ["Ga", 0.0, 0.8333, 0.172], ["Ga", 1.0, 0.3333, 0.172], ["N", 0.0, 0.5, 0.1862], ["N", 0.1667, 0.8333, 0.1862], ["N", 0.0, 0.0, 0.1862], ["N", 0.1667, 0.3333, 0.1862], ["N", 0.3333, 0.6667, 0.1862], ["N", 0.3333, 0.1667, 0.1862], ["N", 0.5, 0.5, 0.1862], ["N", 0.6667, 0.8333, 0.1862], ["N", 0.5, 0.0, 0.1862], ["N", 0.6667, 0.3333, 0.1862], ["N", 0.8333, 0.6667, 0.1862], ["N", 0.8333, 0.1667, 0.1862], ["Ga", 0.0, 0.5, 0.2294], ["Ga", 0.1667, 0.8333, 0.2294], ["Ga", 0.0, 0.0, 0.2294], ["Ga", 0.1667, 0.3333, 0.2294], ["Ga", 0.3333, 0.6667, 0.2294], ["Ga", 0.3333, 0.1667, 0.2294], ["Ga", 0.5, 0.5, 0.2294], ["Ga", 0.6667, 0.8333, 0.2294], ["Ga", 0.5, 0.0, 0.2294], ["Ga", 0.6667, 0.3333, 0.2294], ["Ga", 0.8333, 0.6667, 0.2294], ["Ga", 0.8333, 0.1667, 0.2294], ["N", 0.1667, 0.6667, 0.2435], ["N", 0.3333, 1.0, 0.2435], ["N", 0.1667, 0.1667, 0.2435], ["N", 0.3333, 0.5, 0.2435], ["N", 0.5, 0.8333, 0.2435], ["N", 0.5, 0.3333, 0.2435], ["N", 0.6667, 0.6667, 0.2435], ["N", 0.8333, 1.0, 0.2435], ["N", 0.6667, 0.1667, 0.2435], ["N", 0.8333, 0.5, 0.2435], ["N", 0.0, 0.8333, 0.2435], ["N", 1.0, 0.3333, 0.2435], ["H", 0.3333, 1.0, 0.266], ["H", 0.1667, 0.1667, 0.266], ["H", 0.3333, 0.5, 0.266], ["H", 0.5, 0.8333, 0.266], ["H", 0.6667, 0.6667, 0.266], ["H", 0.6667, 0.1667, 0.266], ["H", 0.8333, 0.5, 0.266], ["H", 0.0, 0.8333, 0.266], ["H", 1.0, 0.3333, 0.266], ["O", 0.0825, 0.7043, 0.9014], ["Y", 0.5271, 0.8396, 0.8748], ["Y", 0.3409, 0.8464, 0.6909], ["O", 0.2051, 0.4449, 0.8966], ["Y", 0.6141, 0.4476, 0.8103], ["O", 0.9689, 0.4859, 0.834], ["O", 0.7935, 0.6532, 0.9592], ["O", 0.6408, 0.1414, 0.7708], ["O", 0.4866, 0.4849, 0.718], ["O", 0.0167, 0.1411, 0.9044], ["O", 0.7107, 0.0132, 0.8998], ["O", 0.9866, 0.8033, 0.7903], ["O", 0.8565, 0.678, 0.7201], ["O", 0.8134, 0.6171, 0.8374], ["O", 0.3265, 0.1695, 0.6591], ["O", 0.3463, 0.1891, 0.7188], ["Y", 0.0208, 0.326, 0.9296], ["O", 0.4977, 0.5247, 0.8393], ["Y", 0.1459, 0.5836, 0.8731], ["O", 0.343, 0.6483, 0.8396], ["Y", 0.2867, 0.3655, 0.8588], ["O", 0.3281, 0.6682, 0.6614], ["O", 0.8211, 0.5203, 0.7817], ["Y", 0.6578, 0.1315, 0.9347], ["Y", 0.4349, 0.1011, 0.7501], ["Y", 0.0386, 0.7338, 0.7484], ["O", 0.3738, 0.1967, 0.9589], ["Y", 0.3269, 0.3359, 0.7506], ["Y", 0.8487, 0.9646, 0.9313], ["O", 0.6759, 0.8265, 0.9616], ["O", 0.6588, 0.7716, 0.7245], ["Al", 0.4567, 0.6277, 0.809], ["O", 0.5945, 0.2736, 0.8374], ["O", 0.622, 0.6466, 0.7898], ["Y", 0.5495, 0.363, 0.9305], ["O", 0.1407, 0.3445, 0.727], ["Y", 0.0579, 0.8593, 0.876], ["O", 0.3765, 0.3048, 0.8983], ["Y", 0.4903, 0.3355, 0.6842], ["O", 0.1548, 0.3404, 0.6611], ["Y", 0.6645, 0.5802, 0.7465], ["O", 0.598, 0.2257, 0.8999], ["O", 0.3212, 0.6843, 0.961], ["Y", 0.6952, 0.657, 0.8738], ["Y", 0.9775, 0.1427, 0.7556], ["O", 0.4524, 0.9627, 0.851], ["Y", 0.179, 0.0222, 0.6907], ["O", 0.3176, 0.6585, 0.7196], ["Y", 0.8122, 0.3428, 0.753], ["O", 0.8256, 0.1612, 0.6588], ["O", 0.6704, 0.3344, 0.6599], ["Y", 0.3032, 0.8009, 0.8138], ["O", 0.5068, 0.5141, 0.96], ["O", 0.9802, 0.3312, 0.7819], ["O", 0.1974, 0.3446, 0.9564], ["O", 0.9899, 0.9671, 0.8399], ["Al", 0.9668, 0.3317, 0.8211], ["O", 0.8341, 0.1717, 0.7222], ["O", 0.3443, 0.7291, 0.9015], ["O", 0.8715, 0.8305, 0.8978], ["Y", 0.1794, 0.5257, 0.7588], ["Y", 0.4138, 0.1383, 0.8714], ["O", 0.8052, 0.9798, 0.7801], ["Y", 0.2777, 0.8356, 0.9336], ["O", 0.0749, 0.2913, 0.8418], ["O", 0.6797, 0.3435, 0.7165], ["O", 0.1767, 0.8511, 0.6634], ["O", 0.1215, 0.6569, 0.7851], ["Y", 0.9232, 0.5832, 0.9342], ["O", 0.2221, 0.8986, 0.7259], ["Y", 0.4932, 0.6523, 0.6891], ["O", 0.1027, 0.7743, 0.9614], ["Y", 0.8122, 0.8281, 0.8089], ["O", 0.026, 0.0148, 0.9596], ["O", 0.1639, 0.1524, 0.774], ["O", 0.0052, 0.4747, 0.9595], ["O", 0.4953, 0.5026, 0.6587], ["Y", 0.1685, 0.0268, 0.808], ["Al", 0.6517, 0.6701, 0.9474], ["Y", 0.8964, 0.0782, 0.8627], ["O", 0.1154, 0.7666, 0.8387], ["O", 0.7324, 0.5122, 0.9007], ["Y", 0.1526, 0.5015, 0.6885], ["O", 0.8444, 0.1514, 0.9571], ["Y", 0.8493, 0.5191, 0.6862], ["O", 0.6929, 0.3307, 0.9581], ["Y", 0.6172, 0.9109, 0.7529], ["O", 0.5153, 0.9908, 0.7211], ["O", 0.9981, 0.0041, 0.6603], ["Y", 0.6018, 0.0991, 0.8165], ["Y", 0.7771, 0.3848, 0.8687], ["O", 0.9371, 0.4175, 0.8991], ["O", 0.3555, 0.0057, 0.7939], ["O", 0.5761, 0.6661, 0.912], ["Y", 0.6682, 0.1525, 0.6877], ["O", 0.8302, 0.6704, 0.6599], ["O", 0.3321, 0.4985, 0.7838], ["Y", 0.3555, 0.5599, 0.931], ["O", 0.0057, 0.5254, 0.7254], ["O", 0.4774, 0.9874, 0.9578], ["Al", 0.966, 0.636, 0.8125], ["O", 0.4963, 0.0015, 0.6606], ["Y", 0.9874, 0.1738, 0.686], ["Y", 0.202, 0.1509, 0.9303], ["O", 0.5153, 0.3447, 0.7696], ["O", 0.6966, 0.8421, 0.8484], ["O", 0.6625, 0.8199, 0.6623], ["O", 0.486, 0.8004, 0.792], ["O", 0.2435, 0.999, 0.9027], ["O", 0.2859, 0.1781, 0.842], ["Y", 0.8319, 0.8292, 0.6895], ["O", 0.8059, 0.1976, 0.8376], ["O", 0.9946, 0.0183, 0.7169], ["O", 0.9989, 0.501, 0.6598]]}, "definitions": "The barrier for holes is the channel's valence edge less the insulator's, and that for electrons is the insulator's conduction edge less the channel's. By our own rule, the glass's valence edge passes over one filled level for every 20 anions, which in oxides usually puts it 0.2 to 0.7 eV under the highest, and with nitrogen can put it further. Its conduction edge passes over up to as many empty levels that are spread over fewer than ten atoms.", "run_times": ["r²SCAN and HSE06 on the channel's crystal (4 atoms): 11 s on 16 vCPUs (Intel Xeon).", "melt, quench and vibrations of the glass with PET-MAD, 6 runs (100 atoms): 1,407 to 1,757 s each on 4 vCPUs (AMD EPYC).", "r²SCAN relaxation of the glass in the DFT code, 6 runs (100 atoms): 154 to 314 s each on 16 vCPUs (AMD EPYC).", "levels of the glass in the DFT code, once with HSE06 and twice with dielectric-dependent PBE0, 6 runs (100 atoms): 286 to 358 s each on 16 vCPUs (AMD EPYC, Intel Xeon).", "melt and quench of the insulator on the channel with PET-MAD, 10 runs (282 atoms): 1,292 to 1,798 s each on 16 vCPUs (AMD EPYC, Intel Xeon).", "r²SCAN relaxation of the stack in the DFT code, 10 runs (372 atoms): 326 to 646 s each on 16 vCPUs (AMD EPYC, Intel Xeon)."]}